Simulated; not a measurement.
{"formula": "Sc2Ni3Ge5", "space_group": "Cmc2_1", "property": "Bader charges", "method": {"name": "r²SCAN, with Bader's analysis of the density", "program": "our DFT code", "known_error": "In our tests on over 100 crystals, our DFT code's and VASP's mean charges of an element differed by 0.01 e in the median, and by about 0.3 e at most, in perchlorates, where our DFT code's match a calculation with all the electrons."}, "notes": ["Sites are numbered by element in the order of the structure's list, and are given only where an element's atoms differ by 0.05 e or more.", "A Bader charge is not an oxidation state: in a salt it's usually smaller, and in an alloy it also counts how the atoms share the space.", "Our own script averages the atoms' charges, and gives any maximum of the density on a bond between two like atoms of a non-metal or metalloid to those atoms.", "Electrons between the atoms, as in an electride, count as an atom's unless the density has a maximum there."], "values": {"mean_charges_e": {"Sc": 1.55, "Ni": -0.55, "Ge": -0.29}, "charges_of_unlike_sites_e": {"Ni1": -0.61, "Ni2": -0.41, "Ni3": -0.64, "Ge1": -0.41, "Ge2": -0.16, "Ge3": -0.32, "Ge4": -0.09, "Ge5": -0.47}, "mean_basin_volumes_Å3": {"Sc": 10.9, "Ni": 13.9, "Ge": 17.5}}, "structure": {"cell": {"a": 3.975, "b": 23.248, "c": 6.544}, "sites": [["Sc", "4a", 0, 0.023, 0], ["Sc", "4a", 0, 0.3272, 0.0081], ["Ni", "4a", 0, 0.1048, 0.2655], ["Ni", "4a", 0, 0.2788, 0.4738], ["Ni", "4a", 0, 0.4472, 0.2225], ["Ge", "4a", 0, 0.0957, 0.632], ["Ge", "4a", 0, 0.2029, 0.1958], ["Ge", "4a", 0, 0.2139, 0.7731], ["Ge", "4a", 0, 0.3828, 0.5176], ["Ge", "4a", 0, 0.4533, 0.8373]], "relaxed_in": "r²SCAN", "starting_structure": "a calculated one from the Alexandria database"}, "ground_state": {"method": "r²SCAN", "program": "our DFT code", "energy_above_hull_meV_per_atom": 55, "magnetic_order": "none"}, "run_times": {"this_property": ["Our DFT code, r²SCAN single point with Bader charges (20 atoms, 360 k-points): 43 s on 16 vCPUs (AMD EPYC)."]}}